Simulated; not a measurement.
{"formula": "CePO4", "space_group": "P2_1/c", "property": "a calculation that gave no result", "of": "relaxed structure and ground state", "method": {"name": "r²SCAN", "program": "VASP 6.6.1", "in_general": "The crystal is relaxed with density functional theory in VASP, a plane-wave PAW code, using r²SCAN, a meta-GGA functional, with spin. DFT starts from a learned potential's guess (PET-MAD or PET-OMat) where that lies near the starting structure, and from the starting structure too where the guess goes far. A few collinear magnetic orders are tried wherever a moment survives, and the relaxation keeps the starting symmetry unless such an order lowers it. All this is at 0 K, for perfectly ordered crystals, without zero-point energy, spin–orbit coupling, a Hubbard U or long-range dispersion forces. VASP gives the energies, forces and stresses, and our own optimiser moves the atoms and the cell, with the stress corrected for the finite cutoff."}, "notes": ["Its times may leave out other runs that it had begun."], "structure": {"relaxed_in": null, "starting_structure": "a measured one from the Crystallography Open Database", "before_relaxation": {"space_group": "P2_1/c", "cell": {"a": 6.465, "b": 7.016, "c": 8.215, "beta": 126.52}, "sites": [["Ce", "4e", 0.1817, 0.1591, 0.2818], ["P", "4e", 0.3077, 0.6635, 0.1953], ["O", "4e", 0.1171, 0.668, 0.6189], ["O", "4e", 0.195, 0.5055, 0.2492], ["O", "4e", 0.3297, 0.6054, 0.0255], ["O", "4e", 0.416, 0.2164, 0.1268]]}}, "notes_on_the_results": {"notes": ["The electrons settled in another state when the bands were calculated."]}, "run_times": {"this_calculation": ["The learned potential PET-MAD, first guess at the structure, which DFT may not use (24 atoms): 14 s on 4 vCPUs (AMD EPYC).", "VASP, r²SCAN single point, 6 runs (24 atoms, light settings): from 9.3 min (36 k-points) to 97 min (36 k-points, spin-polarised) on 4 vCPUs (AMD EPYC), summing to 4.4 h.", "VASP, r²SCAN single point, 7 runs (spin-polarised): from 37 min (48 atoms, 18 k-points, light settings) to 5.0 h (48 atoms, 16 k-points, light settings) on 16 vCPUs, summing to 15 h.", "VASP, r²SCAN single point, 3 runs (48 atoms, 40 k-points, spin-polarised): 93 min to 9.2 h each on 32 vCPUs (AMD EPYC), summing to 13 h.", "The learned potential PET-OMat, finite-difference Hessian to precondition DFT's relaxation, 2 runs: 13 s (24 atoms) and 19 s (48 atoms) on 4 vCPUs.", "VASP, r²SCAN relaxation (24 atoms, 36 k-points, spin-polarised, 5 steps): 2.1 h on 16 vCPUs (AMD EPYC).", "VASP, r²SCAN relaxation, 2 runs (48 atoms, 12 k-points, spin-polarised, 2 steps): 58 min to 2.6 h each on 32 vCPUs (AMD EPYC).", "VASP, r²SCAN single point with band energies, 2 runs (24 atoms, 72 k-points, spin-polarised): 81 min (bands at 232 k-points) and 84 min (bands at 234 k-points) on 16 vCPUs (AMD EPYC).", "Together these used 846 vCPU-hours."]}}